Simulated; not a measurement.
{"material": "ScIr₂ on α-Ga₂O₃(0001)", "family": "contacts to zinc oxide and gallium oxide", "design": {"semiconductor": "alpha-Ga2O3", "face": "(0001)", "contact": "ScIr2"}, "name": "ScIr₂ on α-Ga₂O₃(0001)", "semiconductor": "alpha-Ga2O3", "semiconductor_face": "(0001)", "contact": "ScIr2", "contact_structure": "relaxed from COD 2310175", "contact_space_group": "Fd-3m", "spin": "none, so any magnetic order is left out", "terminating_element": null, "segregated_element": null, "method": "Periodic cells of alternating semiconductor and contact, each with two interfaces and its own orientation of the contact, which takes the strain. The learned potential PET-MAD chose each cell's endings and arrangement. Our DFT code then relaxed all but the semiconductor's middle in r²SCAN (PAW, 480 eV). A barrier joins r²SCAN's Fermi level to the bulk's HSE06 band edges through the electrostatic potential in that middle, with spin–orbit coupling in the valence edge. It and the interface energy are means of the cell's two interfaces. The interface energy is against the bulk semiconductor and the strained contact, whose strain energy is the learned potential's, at the chemical potentials given, which are in the middle of any range that is left free, and against the pure element for any added atoms. That with no reservoir has each cell at the potentials that favour it least, of those that the two crystals allow. A relaxation has settled once its forces are under 0.12 eV/Å and the next step promises under 0.03 eV, or once they are under 0.35 eV/Å and two steps have gained under 0.03 eV.", "check_against_measurements": {"summary": "This method failed its comparison with measurements on such contacts. Against published electron barriers of 28 contacts on ZnO and β-Ga₂O₃, it was 0.57 eV off (root mean square), and 0.28 eV too low on average. The difference between two contacts was 0.75 eV off, which is worse than the 0.25 eV of predicting none, as it makes barriers vary with the metal far more than measured ones do. Compounds and interface energies are unchecked. That comparison came before the search was made to favour stoichiometric faces, and a rerun of most of its cases was still worse than predicting none. The calculated gaps of ZnO and β-Ga₂O₃ are only 2.50 and 4.19 eV, against a measured 3.35 (as quoted in Allen's thesis, University of Canterbury, 2008) and 4.88 (as quoted by Mock et al., Physical Review B 96, 245205, 2017), so hole barriers are probably too low. So these values are this method's, and aren't known to be a real contact's.", "properties": {}}, "notes": ["every interface is clean and at 0 K; the search lets the outer 3 to 4 Å of each crystal mix, which for a reactive metal can take up most or all of the contact, as that may be only 11 Å thick", "the search is short and can miss the lowest arrangement, and the barriers have no image lowering or band bending", "the k-mesh is shifted to leave out the zone's centre, so states at a band's very edge aren't sampled; a negative barrier means that the Fermi level lies in the band, and its size is rough", "VASP supplied the band edges' small steps from the k-mesh to the true extrema, and the spin–orbit shift", "in choosing the cells, any more or less O than a stoichiometric face has was priced at whichever end of the semiconductor's range of chemical potentials favours it least"], "caution": "Some of these results are doubtful; see the notes after them.", "electron_barrier_eV": 0.13, "hole_barrier_eV": 4.49, "hse06_band_gap_eV": 4.62, "interface_energy_J_per_m2": -0.49, "interface_energy_with_no_reservoir_J_per_m2": 0.61, "values_are": "means over the cells", "cells_without_a_result": 0, "barrier_standard_error_eV": 0.34, "barrier_standard_error_is": "from the difference between a cell's two interfaces", "chemical_potentials_against_the_elements_eV": {"Ga": -2.59, "O": -1.72, "Sc": -1.24, "Ir": -0.62}, "cells": [{"contact_face": "(111)", "contact_strains_percent": [-4.2, -4.2], "area_angstrom2": 43.0, "formula": "Ga35Ir23O53Sc16", "electron_barrier_eV": 0.11, "hole_barrier_eV": 4.52, "interface_energy_J_per_m2": -0.52, "rough_electron_barriers_at_the_semiconductors_upper_and_lower_faces_from_the_field_in_its_middle_eV": [-0.21, 0.42], "depth_of_the_deepest_atom_whose_bonding_differs_from_the_bulks_angstrom": 3.7, "k_mesh": [6, 4, 1], "largest_force_eV_per_angstrom": 0.05, "relaxation_settled": true, "thickest_mixed_layer_angstrom": 2.0, "contact_atoms": 39, "contact_atoms_over_3.6_angstrom_from_the_semiconductors": 23, "structure_from_the_learned_potential": {"lattice_angstrom": [[4.984, 0.0, 0.0], [0.0, 8.633, 0.0], [0.49, -2.555, 35.355]], "species": ["Ir", "Ir", "Ir", "Ir", "Ir", "Ir", "Sc", "Sc", "Ir", "Ir", "Sc", "O", "O", "Sc", "Ga", "Ga", "O", "O", "Sc", "O", "Ga", "Ga", "Ga", "O", "O", "O", "O", "O", "O", "Ga", "Ga", "Ga", "Ga", "O", "O", "O", "O", "O", "O", "Ga", "Ga", "Ga", "Ga", "O", "O", "O", "O", "O", "O", "Ga", "Ga", "Ga", "Ga", "O", "O", "O", "O", "O", "O", "Ga", "Ga", "Ga", "Ga", "O", "O", "O", "O", "O", "O", "Ga", "Ga", "Ga", "Ga", "O", "O", "O", "O", "O", "O", "Ga", "Ga", "Ga", "Ga", "O", "O", "O", "O", "O", "O", "Ga", "Ga", "Ga", "Ga", "O", "O", "O", "O", "O", "O", "Ga", "Ga", "Sc", "Sc", "Sc", "Ir", "Ir", "Ir", "Ir", "Ir", "Sc", "Sc", "Ir", "Ir", "Sc", "Sc", "Ir", "Ir", "Ir", "Ir", "Ir", "Ir", "Sc", "Sc", "Ir", "Ir", "Sc", "Sc"], "cartesian_positions_angstrom": [[3.889, 0.256, -14.5], [3.716, 4.53, -14.492], [1.352, 0.202, -14.226], [1.262, 4.512, -14.08], [-0.008, 6.662, -13.98], [2.653, 2.33, -13.81], [0.171, 2.331, -12.646], [2.56, 7.087, -12.519], [-0.018, 8.256, -11.978], [2.671, 4.201, -11.927], [0.189, 5.214, -11.403], [4.421, 3.197, -10.904], [3.08, 8.212, -10.856], [2.896, 1.577, -10.668], [1.222, 7.583, -9.942], [2.644, 5.517, -9.825], [4.502, 5.275, -9.166], [1.665, 2.192, -9.143], [0.011, 3.182, -8.814], [3.987, 1.432, -8.907], [0.047, 0.04, -8.127], [2.551, 1.569, -7.528], [4.89, 5.721, -7.323], [0.859, 4.161, -6.971], [3.431, 8.611, -6.84], [0.795, 1.287, -6.768], [0.709, 7.275, -6.701], [3.165, 5.722, -6.732], [3.42, 3.046, -6.838], [0.02, 2.852, -5.79], [2.468, 7.221, -5.872], [4.973, -0.031, -5.288], [2.523, 4.332, -5.528], [1.734, 8.514, -4.516], [4.236, 1.538, -4.5], [1.571, 2.884, -4.583], [4.228, 4.191, -4.524], [1.704, 5.847, -4.549], [3.989, 7.204, -4.48], [2.492, 1.439, -3.657], [0.0, 5.755, -3.657], [0.0, 2.878, -3.064], [2.492, 7.194, -3.064], [0.757, 4.445, -2.24], [3.249, 2.75, -2.24], [0.979, 1.439, -2.24], [3.249, 0.128, -2.24], [0.757, 7.066, -2.24], [3.471, 5.755, -2.24], [2.492, 4.316, -1.417], [0.0, 0.0, -1.417], [2.492, 1.439, -0.823], [0.0, 5.755, -0.823], [4.228, 1.311, 0.0], [1.736, 3.006, 0.0], [4.005, 4.316, 0.0], [1.736, 5.627, 0.0], [4.228, 7.322, 0.0], [1.513, 8.633, 0.0], [0.0, 2.878, 0.823], [2.492, 7.194, 0.823], [2.492, 4.316, 1.417], [4.984, 8.633, 1.417], [3.249, 5.884, 2.24], [0.757, 4.188, 2.24], [3.471, 2.878, 2.24], [0.757, 1.567, 2.24], [3.249, 8.505, 2.24], [0.979, 7.194, 2.24], [0.0, 5.755, 3.064], [2.492, 1.439, 3.064], [0.0, 2.878, 3.657], [2.492, 7.194, 3.657], [1.733, 2.739, 4.521], [4.232, 4.439, 4.524], [1.514, 5.765, 4.504], [4.216, 7.066, 4.518], [1.744, 0.126, 4.539], [4.016, 1.438, 4.523], [2.49, 4.321, 5.28], [4.983, 8.625, 5.308], [-0.001, 5.767, 5.888], [2.498, 1.427, 5.901], [1.032, 4.33, 6.716], [0.742, 7.312, 6.755], [3.28, 2.957, 6.771], [3.274, 5.63, 6.789], [0.754, 1.315, 6.818], [3.471, 0.016, 6.812], [0.063, 2.929, 7.492], [2.473, 7.188, 7.58], [2.54, 4.265, 8.12], [4.972, 8.623, 8.154], [4.288, 4.081, 8.906], [1.698, 8.398, 8.98], [1.607, 2.832, 9.009], [1.712, 5.763, 9.007], [4.005, 7.207, 9.081], [4.318, 1.298, 9.469], [4.936, 5.724, 9.768], [2.404, 1.326, 9.871], [2.434, 6.944, 10.578], [0.203, 3.108, 10.6], [4.488, 0.446, 11.487], [4.036, 5.114, 11.978], [1.936, 0.61, 12.247], [1.587, 4.75, 12.439], [3.211, 2.68, 12.518], [0.538, 7.016, 12.588], [0.543, 2.735, 13.958], [3.047, 7.057, 13.96], [0.567, 0.034, 14.472], [3.132, 4.335, 14.511], [3.067, 1.319, 15.146], [0.557, 5.592, 15.175], [1.75, 7.681, 16.551], [4.373, 3.448, 16.652], [4.211, 7.772, 16.567], [1.851, 3.366, 16.558], [0.563, 1.217, 16.993], [3.051, 5.545, 17.027], [3.061, 1.342, 18.357], [0.563, 5.638, 18.371], [2.985, 7.274, 18.939], [0.663, 2.884, 18.949], [0.585, 8.558, 19.522], [3.031, 4.196, 19.568]]}, "structure_relaxed_in_r2scan": {"lattice_angstrom": [[4.984, 0.0, 0.0], [0.0, 8.633, 0.0], [0.562, -2.509, 35.422]], "species": ["Ir", "Ir", "Ir", "Ir", "Ir", "Ir", "Sc", "Sc", "Ir", "Ir", "Sc", "O", "O", "Sc", "Ga", "Ga", "O", "O", "Sc", "O", "Ga", "Ga", "Ga", "O", "O", "O", "O", "O", "O", "Ga", "Ga", "Ga", "Ga", "O", "O", "O", "O", "O", "O", "Ga", "Ga", "Ga", "Ga", "O", "O", "O", "O", "O", "O", "Ga", "Ga", "Ga", "Ga", "O", "O", "O", "O", "O", "O", "Ga", "Ga", "Ga", "Ga", "O", "O", "O", "O", "O", "O", "Ga", "Ga", "Ga", "Ga", "O", "O", "O", "O", "O", "O", "Ga", "Ga", "Ga", "Ga", "O", "O", "O", "O", "O", "O", "Ga", "Ga", "Ga", "Ga", "O", "O", "O", "O", "O", "O", "Ga", "Ga", "Sc", "Sc", "Sc", "Ir", "Ir", "Ir", "Ir", "Ir", "Sc", "Sc", "Ir", "Ir", "Sc", "Sc", "Ir", "Ir", "Ir", "Ir", "Ir", "Ir", "Sc", "Sc", "Ir", "Ir", "Sc", "Sc"], "cartesian_positions_angstrom": [[3.881, 0.254, -14.53], [3.695, 4.527, -14.532], [1.361, 0.212, -14.275], [1.242, 4.476, -14.192], [0.041, 6.659, -14.029], [2.638, 2.338, -13.771], [0.164, 2.328, -12.701], [2.586, 7.112, -12.534], [-0.004, 8.243, -12.026], [2.64, 4.244, -11.953], [0.199, 5.239, -11.47], [4.556, 3.157, -10.914], [3.053, 8.295, -10.846], [2.963, 1.649, -10.651], [1.235, 7.614, -9.979], [2.642, 5.525, -9.877], [4.47, 5.288, -9.145], [1.697, 2.113, -9.103], [0.124, 3.229, -8.917], [4.032, 1.534, -8.841], [0.068, 0.086, -8.159], [2.568, 1.569, -7.5], [4.884, 5.724, -7.339], [0.843, 4.161, -6.939], [3.437, 8.611, -6.819], [0.802, 1.271, -6.705], [0.713, 7.253, -6.657], [3.184, 5.713, -6.674], [3.353, 3.025, -6.706], [0.012, 2.848, -5.793], [2.469, 7.219, -5.875], [4.978, -0.031, -5.308], [2.512, 4.326, -5.508], [1.734, 8.503, -4.481], [4.236, 1.528, -4.465], [1.539, 2.887, -4.522], [4.224, 4.187, -4.477], [1.713, 5.843, -4.504], [3.994, 7.214, -4.448], [2.492, 1.439, -3.657], [0.0, 5.755, -3.657], [0.0, 2.878, -3.064], [2.492, 7.194, -3.064], [0.757, 4.445, -2.24], [3.249, 2.75, -2.24], [0.979, 1.439, -2.24], [3.249, 0.128, -2.24], [0.757, 7.066, -2.24], [3.471, 5.755, -2.24], [2.492, 4.316, -1.417], [0.0, 0.0, -1.417], [2.492, 1.439, -0.823], [0.0, 5.755, -0.823], [4.228, 1.311, 0.0], [1.736, 3.006, 0.0], [4.005, 4.316, 0.0], [1.736, 5.627, 0.0], [4.228, 7.322, 0.0], [1.513, 8.633, 0.0], [0.0, 2.878, 0.823], [2.492, 7.194, 0.823], [2.492, 4.316, 1.417], [4.984, 8.633, 1.417], [3.249, 5.884, 2.24], [0.757, 4.188, 2.24], [3.471, 2.878, 2.24], [0.757, 1.567, 2.24], [3.249, 8.505, 2.24], [0.979, 7.194, 2.24], [0.0, 5.755, 3.064], [2.492, 1.439, 3.064], [0.0, 2.878, 3.657], [2.492, 7.194, 3.657], [1.735, 2.737, 4.488], [4.225, 4.438, 4.487], [1.51, 5.751, 4.468], [4.218, 7.06, 4.482], [1.733, 0.126, 4.501], [4.01, 1.426, 4.484], [2.488, 4.314, 5.291], [4.975, 8.616, 5.315], [-0.008, 5.747, 5.894], [2.487, 1.414, 5.905], [1.009, 4.3, 6.68], [0.742, 7.298, 6.702], [3.274, 2.947, 6.73], [3.249, 5.607, 6.733], [0.732, 1.303, 6.765], [3.461, -0.006, 6.764], [0.054, 2.901, 7.52], [2.456, 7.164, 7.594], [2.524, 4.249, 8.12], [4.943, 8.609, 8.152], [4.265, 4.064, 8.871], [1.672, 8.389, 8.923], [1.576, 2.81, 8.958], [1.69, 5.762, 8.964], [3.97, 7.17, 8.982], [4.284, 1.307, 9.41], [4.901, 5.721, 9.738], [2.379, 1.292, 9.85], [2.42, 6.926, 10.624], [0.21, 3.113, 10.618], [4.471, 0.502, 11.548], [4.085, 5.136, 11.955], [1.95, 0.644, 12.18], [1.605, 4.796, 12.456], [3.237, 2.741, 12.518], [0.541, 7.067, 12.588], [0.583, 2.773, 13.974], [3.082, 7.111, 13.989], [0.63, 0.084, 14.472], [3.209, 4.386, 14.501], [3.098, 1.376, 15.16], [0.62, 5.637, 15.216], [1.79, 7.794, 16.602], [4.376, 3.536, 16.741], [4.257, 7.809, 16.527], [1.868, 3.44, 16.511], [0.55, 1.3, 16.98], [3.054, 5.63, 17.027], [3.08, 1.374, 18.376], [0.599, 5.674, 18.4], [3.02, 7.304, 18.96], [0.723, 2.898, 18.967], [0.608, 8.586, 19.519], [3.108, 4.226, 19.592]]}}, {"contact_face": "(111)", "contact_strains_percent": [-4.2, -4.2], "area_angstrom2": 43.0, "formula": "Ga36Ir24O55Sc15", "electron_barrier_eV": 0.16, "hole_barrier_eV": 4.46, "interface_energy_J_per_m2": -0.47, "rough_electron_barriers_at_the_semiconductors_upper_and_lower_faces_from_the_field_in_its_middle_eV": [0.77, -0.45], "k_mesh": [6, 4, 1], "largest_force_eV_per_angstrom": 0.117, "relaxation_settled": true, "thickest_mixed_layer_angstrom": 0.5, "contact_atoms": 39, "contact_atoms_over_3.6_angstrom_from_the_semiconductors": 28, "structure_from_the_learned_potential": {"lattice_angstrom": [[4.984, 0.0, 0.0], [0.0, 8.633, 0.0], [1.744, 1.79, 35.919]], "species": ["Sc", "Sc", "Ir", "Ir", "Ir", "Ir", "Ir", "Ir", "Sc", "Sc", "Sc", "Ga", "Ga", "O", "O", "O", "O", "O", "O", "Ga", "Ga", "Ga", "Ga", "O", "O", "O", "O", "O", "O", "Ga", "Ga", "Ga", "Ga", "O", "O", "O", "O", "O", "O", "Ga", "Ga", "Ga", "Ga", "O", "O", "O", "O", "O", "O", "Ga", "Ga", "Ga", "Ga", "O", "O", "O", "O", "O", "O", "Ga", "Ga", "Ga", "Ga", "O", "O", "O", "O", "O", "O", "Ga", "Ga", "Ga", "Ga", "O", "O", "O", "O", "O", "O", "Ga", "Ga", "Ga", "Ga", "O", "O", "O", "O", "O", "O", "Ga", "Ga", "Ga", "Ga", "O", "O", "O", "O", "O", "O", "Ga", "Ga", "Sc", "Sc", "O", "Ir", "Ir", "Sc", "Sc", "Ir", "Ir", "Ir", "Ir", "Ir", "Ir", "Sc", "Sc", "Ir", "Ir", "Sc", "Sc", "Ir", "Ir", "Ir", "Ir", "Ir", "Ir", "Sc", "Sc", "Ir", "Ir"], "cartesian_positions_angstrom": [[1.115, 5.06, -14.483], [3.645, 0.749, -14.237], [0.235, 7.07, -12.988], [1.276, 0.668, -12.962], [2.388, 3.008, -12.909], [3.733, 5.008, -12.82], [2.734, 7.333, -12.189], [4.87, 2.703, -12.178], [1.219, 5.074, -11.301], [4.982, 8.379, -10.754], [2.488, 1.578, -10.667], [2.57, 7.143, -9.779], [4.933, 2.887, -9.753], [1.608, 5.618, -9.2], [1.544, 0.089, -9.19], [4.013, 1.282, -9.103], [4.301, 7.174, -9.041], [1.76, 2.75, -9.028], [4.211, 4.389, -8.954], [2.523, 4.303, -8.108], [4.974, 8.617, -7.95], [0.011, 5.719, -7.762], [2.48, 1.455, -7.605], [0.773, 7.257, -6.803], [3.274, 5.647, -6.805], [1.002, 4.322, -6.792], [3.412, 0.007, -6.766], [0.764, 1.315, -6.76], [3.269, 2.968, -6.764], [0.01, 2.906, -5.903], [2.488, 7.161, -5.918], [4.985, 0.001, -5.209], [2.492, 4.322, -5.31], [1.747, 8.501, -4.517], [4.222, 1.575, -4.51], [1.514, 2.872, -4.524], [4.232, 4.195, -4.527], [1.736, 5.887, -4.516], [4.004, 7.185, -4.52], [2.492, 1.439, -3.657], [0.0, 5.755, -3.657], [0.0, 2.878, -3.064], [2.492, 7.194, -3.064], [0.757, 4.445, -2.24], [3.249, 2.75, -2.24], [0.979, 1.439, -2.24], [3.249, 0.128, -2.24], [0.757, 7.066, -2.24], [3.471, 5.755, -2.24], [2.492, 4.316, -1.417], [0.0, 0.0, -1.417], [2.492, 1.439, -0.823], [0.0, 5.755, -0.823], [4.228, 1.311, 0.0], [1.736, 3.006, 0.0], [4.005, 4.316, 0.0], [1.736, 5.627, 0.0], [4.228, 7.322, 0.0], [1.513, 8.633, 0.0], [0.0, 2.878, 0.823], [2.492, 7.194, 0.823], [2.492, 4.316, 1.417], [4.984, 8.633, 1.417], [3.249, 5.884, 2.24], [0.757, 4.188, 2.24], [3.471, 2.878, 2.24], [0.757, 1.567, 2.24], [3.249, 8.505, 2.24], [0.979, 7.194, 2.24], [0.0, 5.755, 3.064], [2.492, 1.439, 3.064], [0.0, 2.878, 3.657], [2.492, 7.194, 3.657], [1.736, 2.748, 4.507], [4.229, 4.441, 4.504], [1.513, 5.759, 4.5], [4.222, 7.066, 4.499], [1.74, 0.129, 4.506], [4.009, 1.44, 4.508], [2.491, 4.321, 5.304], [4.986, 8.628, 5.297], [0.0, 5.752, 5.891], [2.493, 1.446, 5.894], [3.261, 5.634, 6.748], [0.74, 7.315, 6.745], [0.99, 4.322, 6.751], [3.453, 0.009, 6.769], [3.259, 2.997, 6.772], [0.763, 1.318, 6.768], [2.475, 7.184, 7.568], [0.018, 2.89, 7.586], [4.959, 0.024, 8.116], [2.514, 4.311, 8.13], [4.247, 4.23, 8.984], [1.806, 5.87, 8.992], [1.67, 8.436, 8.994], [1.516, 2.904, 9.02], [3.998, 7.273, 9.04], [4.261, 1.577, 9.057], [2.471, 1.4, 9.672], [0.045, 5.83, 9.734], [2.501, 7.226, 10.608], [4.962, 3.054, 10.621], [3.075, 2.958, 11.243], [2.577, 1.079, 12.081], [0.219, 5.679, 12.136], [0.134, 8.38, 12.646], [2.677, 4.214, 12.695], [0.195, 3.8, 13.994], [2.605, 8.076, 14.001], [3.934, 1.645, 14.419], [3.937, 6.003, 14.533], [1.386, 5.973, 14.617], [1.503, 1.714, 14.576], [0.221, 8.261, 15.952], [2.735, 3.923, 15.968], [0.149, 2.623, 16.56], [2.689, 7.001, 16.601], [2.747, 1.078, 17.125], [0.257, 5.394, 17.166], [0.312, 1.067, 18.621], [2.809, 5.382, 18.606], [1.637, 3.223, 18.63], [4.131, 7.536, 18.716], [4.15, 3.266, 19.079], [1.643, 7.573, 19.062], [2.852, 1.136, 20.306], [0.349, 5.421, 20.372], [2.65, 4.106, 21.011], [0.192, 8.427, 21.053]]}, "structure_relaxed_in_r2scan": {"lattice_angstrom": [[4.984, 0.0, 0.0], [0.0, 8.633, 0.0], [1.835, 1.78, 35.891]], "species": ["Sc", "Sc", "Ir", "Ir", "Ir", "Ir", "Ir", "Ir", "Sc", "Sc", "Sc", "Ga", "Ga", "O", "O", "O", "O", "O", "O", "Ga", "Ga", "Ga", "Ga", "O", "O", "O", "O", "O", "O", "Ga", "Ga", "Ga", "Ga", "O", "O", "O", "O", "O", "O", "Ga", "Ga", "Ga", "Ga", "O", "O", "O", "O", "O", "O", "Ga", "Ga", "Ga", "Ga", "O", "O", "O", "O", "O", "O", "Ga", "Ga", "Ga", "Ga", "O", "O", "O", "O", "O", "O", "Ga", "Ga", "Ga", "Ga", "O", "O", "O", "O", "O", "O", "Ga", "Ga", "Ga", "Ga", "O", "O", "O", "O", "O", "O", "Ga", "Ga", "Ga", "Ga", "O", "O", "O", "O", "O", "O", "Ga", "Ga", "Sc", "Sc", "O", "Ir", "Ir", "Sc", "Sc", "Ir", "Ir", "Ir", "Ir", "Ir", "Ir", "Sc", "Sc", "Ir", "Ir", "Sc", "Sc", "Ir", "Ir", "Ir", "Ir", "Ir", "Ir", "Sc", "Sc", "Ir", "Ir"], "cartesian_positions_angstrom": [[0.932, 4.986, -14.489], [3.578, 0.702, -14.175], [0.277, 7.014, -12.94], [1.229, 0.66, -12.946], [2.346, 2.991, -12.92], [3.67, 5.002, -12.766], [2.75, 7.35, -12.134], [4.826, 2.721, -12.131], [1.208, 5.085, -11.288], [4.99, 8.41, -10.773], [2.491, 1.604, -10.699], [2.574, 7.162, -9.752], [4.932, 2.889, -9.733], [1.607, 5.631, -9.14], [1.565, 0.115, -9.113], [4.004, 1.297, -9.055], [4.303, 7.181, -8.986], [1.765, 2.762, -8.993], [4.219, 4.386, -8.896], [2.526, 4.302, -8.092], [4.974, 8.628, -7.938], [0.022, 5.732, -7.762], [2.477, 1.444, -7.634], [0.769, 7.274, -6.748], [3.28, 5.644, -6.759], [1.004, 4.332, -6.747], [3.423, 0.019, -6.719], [0.768, 1.315, -6.721], [3.257, 2.959, -6.723], [0.008, 2.908, -5.907], [2.494, 7.166, -5.912], [4.986, 0.002, -5.223], [2.492, 4.321, -5.313], [1.74, 8.5, -4.482], [4.23, 1.57, -4.476], [1.512, 2.879, -4.492], [4.228, 4.191, -4.497], [1.741, 5.885, -4.486], [4.005, 7.194, -4.486], [2.492, 1.439, -3.657], [0.0, 5.755, -3.657], [0.0, 2.878, -3.064], [2.492, 7.194, -3.064], [0.757, 4.445, -2.24], [3.249, 2.75, -2.24], [0.979, 1.439, -2.24], [3.249, 0.128, -2.24], [0.757, 7.066, -2.24], [3.471, 5.755, -2.24], [2.492, 4.316, -1.417], [0.0, 0.0, -1.417], [2.492, 1.439, -0.823], [0.0, 5.755, -0.823], [4.228, 1.311, 0.0], [1.736, 3.006, 0.0], [4.005, 4.316, 0.0], [1.736, 5.627, 0.0], [4.228, 7.322, 0.0], [1.513, 8.633, 0.0], [0.0, 2.878, 0.823], [2.492, 7.194, 0.823], [2.492, 4.316, 1.417], [4.984, 8.633, 1.417], [3.249, 5.884, 2.24], [0.757, 4.188, 2.24], [3.471, 2.878, 2.24], [0.757, 1.567, 2.24], [3.249, 8.505, 2.24], [0.979, 7.194, 2.24], [0.0, 5.755, 3.064], [2.492, 1.439, 3.064], [0.0, 2.878, 3.657], [2.492, 7.194, 3.657], [1.742, 2.753, 4.478], [4.229, 4.445, 4.476], [1.514, 5.756, 4.47], [4.228, 7.07, 4.47], [1.737, 0.133, 4.476], [4.009, 1.439, 4.479], [2.495, 4.325, 5.307], [4.988, 8.631, 5.301], [0.006, 5.757, 5.894], [2.497, 1.452, 5.895], [3.259, 5.646, 6.712], [0.752, 7.323, 6.71], [0.996, 4.323, 6.716], [3.464, 0.015, 6.728], [3.268, 3.01, 6.733], [0.762, 1.329, 6.727], [2.484, 7.197, 7.575], [0.022, 2.899, 7.589], [4.968, 0.041, 8.109], [2.527, 4.324, 8.127], [4.27, 4.255, 8.934], [1.818, 5.884, 8.969], [1.685, 8.454, 8.946], [1.527, 2.91, 8.975], [3.997, 7.282, 8.993], [4.262, 1.595, 9.008], [2.48, 1.41, 9.672], [0.054, 5.86, 9.716], [2.515, 7.245, 10.636], [4.988, 3.093, 10.605], [3.095, 3.04, 11.153], [2.586, 1.099, 12.074], [0.247, 5.712, 12.089], [0.163, 8.386, 12.651], [2.687, 4.133, 12.717], [0.202, 3.815, 13.925], [2.631, 8.082, 14.002], [3.906, 1.67, 14.4], [3.963, 5.993, 14.464], [1.42, 5.962, 14.6], [1.462, 1.684, 14.527], [0.195, 8.228, 15.921], [2.704, 3.889, 15.975], [0.147, 2.626, 16.525], [2.747, 6.967, 16.578], [2.704, 1.016, 17.086], [0.211, 5.352, 17.15], [0.2, 0.971, 18.492], [2.74, 5.286, 18.506], [1.533, 3.122, 18.744], [3.943, 7.467, 19.035], [4.056, 3.19, 19.045], [1.449, 7.467, 18.825], [2.787, 1.054, 20.276], [0.273, 5.326, 20.353], [2.636, 4.058, 20.999], [0.259, 8.39, 21.096]]}}], "notes_on_the_results": {"notes": ["in cells 1 and 2 one or more of the contact's atoms have at least four O neighbours, as in their oxide, which the mixed layer's thickness can miss; the barrier is that of this reacted interface", "at electron barriers under 0.27 eV the Fermi level is inside r²SCAN's own conduction band, whose electrons may hold the barrier up", "in 1 of its 2 cells the two crystals have mixed, so the interface isn't abrupt: the barrier there is that of the mixed layer found, and not of the contact's own crystal and face, and the interface energy includes the heat of that reaction, as far as this thin cell and short search let it go", "the search could add or remove atoms at the chemical potentials given, as if from a reservoir, and the interface energy includes what that gained; had the two crystals been their only source, with pure elements left over, the same cells would give 0.61 J/m², or less if those elements reacted in turn"]}, "run_times": ["structure search with the learned potential PET-MAD, 2 runs (127 to 130 atoms): 491 to 850 s each on 16 vCPUs (AMD EPYC, Intel Xeon).", "r²SCAN relaxation in our DFT code, 2 runs (127 to 130 atoms): 466 to 495 s each on 16 vCPUs (AMD EPYC, Intel Xeon).", "r²SCAN single point in our DFT code (127 atoms): 842 s on 16 vCPUs (AMD EPYC).", "r²SCAN single point in our DFT code (130 atoms): 184 s on 16 vCPUs (AMD EPYC)."]}